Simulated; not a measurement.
{"formula": "C6H5F4NO3S", "space_group": "P2_1/c", "property": "relaxed structure and formation energy", "method": {"name": "r²SCAN+rVV10", "program": "dft", "known_error": "On molecular and organic crystals with hydrogen in our tests, none with a Hubbard U, it put 14 formation energies 0.1 eV per atom below their measured enthalpies, and made volumes 5% too small, on average. Its competing phases and elements may have used any of our builds. Put on one zero, their energies agreed within 0.13 meV per atom in nine of ten, but about one magnetic run in fifty ended in another state."}, "notes": ["The hull is built from a list of measured and predicted phases of these elements, in the same method. Most of those were relaxed by a learned potential and then loosely by DFT, which in a few left the potential's cell as it was.", "The formation energy leaves out zero-point energy, which matters with so much hydrogen.", "The cohesive energy is relative to free atoms, and not to free molecules.", "An organic compound can lie far above the hull and still keep, since its bonds change only over high barriers.", "The groups are judged by their atoms' distances, and leave out bonds to metals.", "A label such as C1 counts that element's sites, in the structure's order.", "The formation energy is relative to graphite, H₂ molecules, O₂ molecules, N₂ molecules, orthorhombic S₈ and F₂ molecules.", "Our list of phases has no other structure of this formula, so none was compared.", "In a crystal of molecules, the gap in r²SCAN+rVV10 was typically 35 to 45% narrower than by G₀W₀ in our tests."], "values": {"formation_energy_eV_per_atom": -0.664, "energy_above_hull_meV_per_atom": 379, "cohesive_energy_eV_per_atom": 4.56, "band_gap_eV": 3.36, "gap_is_direct": true, "least_direct_gap_eV": 3.36, "density_g_per_cm3": 1.94, "volume_Å3_per_atom": 10.6, "magnetic_order": "none", "covalent_groups_of_non_metals_per_formula_unit": {"C5H5FN": 1, "CF3O3S": 1}, "dimensions_of_bonding": 0, "is_polar": false, "nearest_neighbours_Å": {"C–H": 1.08, "C–F": 1.33, "C–N": 1.33, "N–F": 1.36, "O–S": 1.45}, "neighbours": {"C1, C2 and C5": "1 H at 1.08 Å and 2 C at 1.38 to 1.39 Å (C–C–C 119 to 120°)", "C3 and C4": "1 H at 1.08 Å, 1 N at 1.33 Å and 1 C at 1.38 Å (N–C–C 117°)", "C6": "3 F (1 at 1.33 and 2 at 1.34 Å) and 1 S at 1.85 Å", "H1, H2, H3, H4 and H5": "1 C at 1.08 Å", "O1, O2 and O3": "1 S at 1.45 to 1.46 Å", "N": "2 C at 1.33 Å and 1 F at 1.36 Å", "S": "3 O (2 at 1.45 and 1 at 1.46 Å) and 1 C at 1.85 Å", "F1": "1 N at 1.36 Å", "F2, F3 and F4": "1 C at 1.33 to 1.34 Å"}, "lowest_mixture_of_other_formulas": [{"formula": "NH4(HF)3F", "space_group": "R3c", "share_of_atoms": 0.429, "formation_energy_eV_per_atom": -1.365, "structure_is_from": "the Materials Project"}, {"formula": "CO2", "space_group": "Pa-3", "share_of_atoms": 0.225, "formation_energy_eV_per_atom": -1.384, "structure_is_from": "the Materials Project"}, {"formula": "C", "share_of_atoms": 0.211}, {"formula": "CF4", "space_group": "C2/c", "share_of_atoms": 0.071, "formation_energy_eV_per_atom": -2.036, "structure_is_from": "the Materials Project"}, {"formula": "S", "share_of_atoms": 0.05}, {"formula": "N2", "space_group": "P4_2/mnm", "share_of_atoms": 0.014, "formation_energy_eV_per_atom": -0.047, "structure_is_from": "the Materials Project"}], "energy_above_that_mixture_meV_per_atom": 379}, "measured": ["Measured at an unlisted temperature: a = 6.027 Å, b = 12.901 Å, c = 12.490 Å and β = 103.96° (Banks et al., Acta Crystallographica C, 2003; COD 2013285). The relaxed volume is 10.0% smaller. In the measured cell, the relaxed fractional coordinates put the farthest atom 0.46 Å from its measured place. One C atom's 3 nearest F in the measured crystal lie at a mean of 1.31 Å, and in the relaxed one the same atoms lie at a mean of 1.34 Å. One S atom's 3 nearest O in the measured crystal lie at a mean of 1.42 Å, and in the relaxed one the same atoms lie at a mean of 1.45 Å. Either the calculation or the measurement may be at fault, since published coordinates are often much less sure than the cell.", "Measured: volume 11.78 Å³/atom (293 K, diffraction)."], "structure": {"cell": {"a": 5.828, "b": 12.265, "c": 12.226, "beta": 103.93}, "sites": [["C", "4e", 0.1111, 0.1639, 0.0358], ["C", "4e", 0.096, 0.6185, 0.529], ["C", "4e", 0.1359, 0.6191, 0.6449], ["C", "4e", 0.2289, 0.2127, 0.8678], ["C", "4e", 0.273, 0.212, 0.9838], ["C", "4e", 0.336, 0.5487, 0.1124], ["H", "4e", 0.1467, 0.1603, 0.1267], ["H", "4e", 0.2263, 0.5802, 0.4916], ["H", "4e", 0.2873, 0.5838, 0.7027], ["H", "4e", 0.342, 0.2466, 0.8177], ["H", "4e", 0.4343, 0.2481, 0.0329], ["O", "4e", 0.0406, 0.594, 0.237], ["O", "4e", 0.4139, 0.5058, 0.3275], ["O", "4e", 0.4119, 0.6964, 0.2679], ["N", "4e", 0.0289, 0.1656, 0.812], ["S", "4e", 0.2947, 0.5907, 0.2517], ["F", "4e", 0.0117, 0.6643, 0.802], ["F", "4e", 0.2245, 0.0443, 0.5771], ["F", "4e", 0.2544, 0.6263, 0.0354], ["F", "4e", 0.4331, 0.0349, 0.3818]], "relaxed_in": "r²SCAN+rVV10", "before_relaxation": {"source": "a measured one from the Crystallography Open Database", "space_group": "P2_1/c", "cell": {"a": 6.027, "b": 12.901, "c": 12.49, "beta": 103.96}, "sites": [["C", "4e", 0.0851, 0.1588, 0.0161], ["C", "4e", 0.1059, 0.6148, 0.5463], ["C", "4e", 0.1397, 0.6164, 0.6569], ["C", "4e", 0.2054, 0.2058, 0.8528], ["C", "4e", 0.2401, 0.2048, 0.9651], ["C", "4e", 0.3502, 0.5571, 0.1254], ["H", "4e", 0.1124, 0.1582, 0.0927], ["H", "4e", 0.2124, 0.584, 0.5135], ["H", "4e", 0.2703, 0.5869, 0.7017], ["H", "4e", 0.3078, 0.2361, 0.8171], ["H", "4e", 0.3708, 0.2357, 0.0082], ["O", "4e", 0.076, 0.6016, 0.2512], ["O", "4e", 0.4265, 0.516, 0.331], ["O", "4e", 0.43, 0.6947, 0.2751], ["N", "4e", 0.0155, 0.1606, 0.7992], ["S", "4e", 0.3172, 0.5966, 0.2609], ["F", "4e", 0.02, 0.6612, 0.8122], ["F", "4e", 0.2582, 0.0325, 0.595], ["F", "4e", 0.2626, 0.6246, 0.0487], ["F", "4e", 0.4331, 0.051, 0.3794]]}}, "notes_on_the_results": {"notes": ["DFT reaches this structure both by itself and after a learned potential has taken the relaxation's first steps. No distortion of lower symmetry was looked for, except any that an order of spins or orbitals brings, so the crystal may be unstable against one.", "Its volume ends 10% smaller than in the measured structure from which it began. The calculation leaves out thermal and zero-point expansion.", "The strongest bonds, judged by their lengths, form separate C₅H₅NF and CF₃SO₃ groups, and the shortest contact between those is H–O at 2.09 Å. Between atoms other than H it is F–F at 2.69 Å.", "No moments survive from a start with parallel spins.", "The band gap is direct, at the zone-boundary point k = (0.5, 0, 0). The valence bands are as high at a point near k = (0.23, 0, −0.07), to within 0.01 eV. Here k is in the reciprocal axes of the conventional cell."]}, "run_times": {"relaxation_and_ground_state": ["The learned potential PET-MAD, first guess at the structure, which DFT may not use (80 atoms): 53 s on 4 vCPUs (Intel Xeon).", "r²SCAN+rVV10 single point, 2 runs (80 atoms, 12 k-points, spin-polarised): 37 to 53 s each on 16 vCPUs (Intel Xeon).", "r²SCAN+rVV10 relaxation, 3 runs (80 atoms): from 22 s (8 k-points, 11 steps) to 2.2 min (12 k-points, 13 steps) on 16 vCPUs, summing to 3.0 min.", "r²SCAN+rVV10 single point with band energies, 2 runs (80 atoms, 12 k-points): 23 s (bands at 22 k-points) and 56 s (bands at 63 k-points) on 16 vCPUs (Intel Xeon).", "Together these used 96 vCPU-minutes."]}}